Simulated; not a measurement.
{"formula": "FrMgSbTe3", "space_group": "P2_1/m", "property": "Mössbauer parameters", "of": {"nucleus": "121Sb"}, "method": {"name": "r²SCAN+rVV10", "program": "dft", "known_error": "In our tests its isomer shifts missed 16 measured ones by 0.5 mm/s on average, and its quadrupole couplings missed 83 measured ones of various elements, three of them Sb's, by 10% in the median."}, "notes": ["The parameters are for atoms at rest. Velocities are for the γ ray of 37.13 keV. The coupling is eQVzz, for the ground level's tabulated quadrupole moment Q of −543 mb (Stone, IAEA, INDC(NDS)-0833, 2021).", "The isomer shift is against InSb, from the density at the nucleus by a straight line that is fitted to the measured shifts of 16 sites. In our tests that line put InSb itself at +0.47 mm/s, and not at zero. How well it ranks similar crystals hasn't been tested.", "Spin–orbit coupling is left out, which can move the gradients at and beside Sb and Te. In our tests it moved some heavy elements' by next to nothing, and Bi's in Bi₂Se₃ by over half.", "The remaining notes are on the crystal's structure and ground state.", "Nearly all the compounds of Fr from which the hull is built are copies of like elements' compounds, so a missing competing phase is likelier than usual.", "The gap in r²SCAN+rVV10 is typically 20 to 30% too narrow, by our tests.", "With spin–orbit coupling a gap in r²SCAN+rVV10 is usually too narrow, so it needn't be nearer the real one than the gap without."], "structure": {"cell": {"a": 10.221, "b": 4.522, "c": 11.079, "beta": 111.22}, "sites": [["Fr", "2e", 0.2195, 0.25, 0.2542], ["Mg", "2e", 0.0867, 0.25, 0.616], ["Sb", "2e", 0.6698, 0.25, 0.1205], ["Te", "2e", 0.1238, 0.25, 0.8786], ["Te", "2e", 0.5262, 0.25, 0.8467], ["Te", "2e", 0.7968, 0.25, 0.4566]], "relaxed_in": "r²SCAN+rVV10", "starting_structure": "a guess, made by putting other elements into another crystal's structure, with its cell estimated from like compounds, by learned potentials and a fit to DFT's volumes"}, "values": {"sites": {"Sb": {"isomer_shift_mm_per_s": -6.81, "quadrupole_coupling_mm_per_s": 3.17, "Vzz_1e21_V_per_m2": -7.22, "asymmetry": 0.12, "Vzz_axis": "towards a neighbouring Te"}}}, "ground_state": {"method": "r²SCAN+rVV10", "program": "dft", "energy_above_hull_meV_per_atom": 17, "magnetic_order": "none"}, "notes_on_the_results": {"notes": ["By Löwdin's projections, Sb's valence shell holds 1.95 s and 2.67 p electrons, of which the p orbital along the axis of Vzz holds 0.91 electrons, and the two across it 0.88 each on average. These counts move charge from anions to cations, so they compare only between sites with like neighbours, and to about 0.03 electron. In our tests an imbalance of under 0.2 electron followed the gradient poorly. In a few test crystals an s electron was worth about −19 mm/s of shift, and a p electron +1."]}, "run_times": {"this_property": ["r²SCAN+rVV10 single point with electric field gradients (12 atoms, 80 k-points): 33 s on 16 vCPUs (Intel Xeon).", "r²SCAN+rVV10 single point (12 atoms, 80 k-points): 41 s on 16 vCPUs (Intel Xeon).", "Together these used 20 vCPU-minutes."]}}